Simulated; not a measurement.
{"material": "amorphous Sc₂Ti₂O₇ on monolayer MoS₂", "family": "amorphous insulators on monolayer channels", "design": {"channel": "MoS2", "host": "Ti", "guest": "Sc", "share": 0.5, "nitrogen": 0}, "what": "one periodic stack of amorphous Sc₂Ti₂O₇ and monolayer MoS₂, with two interfaces", "formula": "Mo12Sc22Ti22H8O81S24", "method": "A stack is periodic, with one perfect trigonal prismatic sheet of 12 formula units between the two faces of a film of the insulator. The film was melted and quenched alone by the learned potential PET-MAD, with every mass set to 25 u, and four hydrogens on each face, which extra anions balance (two H₂O in an oxide). Restraints kept it within 21 Å, the anions apart, and each hydrogen on an anion near its face. That potential, with D3's dispersion, laid the sheet on the film and set the stack's height. Then r²SCAN+rVV10 relaxed its atoms for up to about eight steps at Γ, and r²SCAN at one other k-point lined up the sheet and the film's middle by the potentials at their atoms. The insulator's edges are medians over 6 cells of the glass alone, which PET-MAD quenched and r²SCAN relaxed. They are from PBE0 with 1/ε∞ of exact exchange, in one snapshot of PET-MAD's zero-point and 300 K vibrations. The sheet is cut from the 2H crystal, as r²SCAN+rVV10 relaxes that. Its edges are the free sheet's in HSE06, each moved as spin–orbit coupling moves r²SCAN's. The code is our DFT code, but for the crystal, the spin–orbit shifts and the glass's ε∞, which are VASP's.", "check_against_measurements": {"summary": "This method failed its check, against 20 barriers for holes by photoemission on MoS₂ and WS₂ of one or more layers. A change of insulator was 1.31 eV off (root mean square), where 0.5 was allowed and predicting no change gives 1.28. The values were 1.0 eV off, and the worst, one each of TiO₂ and ZnO, 2.5 eV. Three changes of channel on silica were 0.95 eV off, against 0.57. Six conduction edges by internal photoemission were from 0.4 eV too low to 1.4 eV too high. These figures are from before hydrogen was tethered to the anions in the melt. The channel's gap, which the barrier for electrons subtracts, is unchecked, as are the density, the permittivity and the bonds.", "properties": {}}, "caveats": ["The barriers rest on the dipoles of the film's faces, which the potential and the assumed amount of hydrogen set, and the standard errors leave that out. The potential feels no long-range field, and nothing keeps a film unpolarised. So a stack's barriers are for the film's middle, between faces whose own can differ by 2 eV. An insulator that is grown on a sheet may meet it quite differently, and its screening of the sheet's gap isn't included.", "A stack has a gap if r²SCAN gives it over 0.3 eV at its one k-point. The others are averaged in, and the mean is unsound if they are the majority.", "By our own rule, a cell is partly crystallised if its cations' strongest Bragg peak is over half a perfect crystal's. Glassy ones have 0.15 to 0.4 of it, and some lie between.", "The hybrid's gaps of these glasses can miss those of real films by about 2 eV either way. Silica's is 9.9 eV against a measured 8.9 (Afanas'ev and Stesmans, 2000).", "The quick quench leaves defects in some films, such as molecules of water, or silicon with under four anions."], "against_photoemission": "This very pair wasn't compared. In the check's TiO₂ on monolayer MoS₂, the barrier for holes is within 0.1 eV of one group's measured value. In the check's TiO₂ on multilayer MoS₂, the barrier for holes is 2.49 eV above one group's measured value. Those two groups' measurements conflict by about 2.5 eV, once the calculated change with thickness is allowed for. This design may miss by another amount.", "this_stack": {"electron_barrier_ev": 1.49, "hole_barrier_ev": 1.506, "r2scan_gap_at_one_k_point_ev": 2.126}, "mean_of_all_stacks": {"electron_barrier_ev": 1.314, "hole_barrier_ev": 1.682, "percent_with_a_gap": 100.0}, "partly_crystallised": false, "strongest_bragg_peak_of_the_cations": 0.365, "closest_pair_across_without_hydrogen": {"atoms": "S–O", "angstrom": 2.91}, "hydrogens_on_no_anion": 0, "oxygens_with_two_or_more_hydrogens": 1, "quench_ps": 14.1, "structure_from_learned_potential": {"lattice_angstrom": [[11.0, 0.0, 0.0], [-5.5, 9.526, 0.0], [0.0, 0.0, 23.724]], "sites_fractional": [["Mo", 0.1633, 0.6646, 0.0623], ["S", 0.8315, 0.3316, 0.9971], ["S", 0.8307, 0.3312, 0.1276], ["Mo", 0.3287, 0.9972, 0.0622], ["S", 0.9967, 0.6653, 0.9965], ["S", 0.9973, 0.6664, 0.127], ["Mo", 0.1634, 0.1644, 0.0627], ["S", 0.8296, 0.8318, 0.9968], ["S", 0.83, 0.831, 0.1281], ["Mo", 0.3294, 0.4979, 0.0629], ["S", 0.9968, 0.1647, 0.9972], ["S", 0.9973, 0.1652, 0.1284], ["Mo", 0.4964, 0.8316, 0.0627], ["S", 0.1636, 0.4977, 0.9971], ["S", 0.163, 0.4987, 0.1284], ["Mo", 0.4956, 0.3317, 0.0622], ["S", 0.163, 0.9984, 0.9968], ["S", 0.163, 0.9978, 0.1279], ["Mo", 0.6632, 0.6657, 0.0624], ["S", 0.3291, 0.3316, 0.997], ["S", 0.3295, 0.3314, 0.1283], ["Mo", 0.83, 0.9978, 0.0628], ["S", 0.496, 0.6647, 0.9972], ["S", 0.4965, 0.6651, 0.1283], ["Mo", 0.6642, 0.1648, 0.0625], ["S", 0.33, 0.8315, 0.9968], ["S", 0.3294, 0.8318, 0.1281], ["Mo", 0.8297, 0.4981, 0.0621], ["S", 0.4966, 0.1647, 0.9972], ["S", 0.4962, 0.1645, 0.1268], ["Mo", 0.9963, 0.832, 0.0621], ["S", 0.663, 0.4989, 0.9967], ["S", 0.6615, 0.4988, 0.1273], ["Mo", 0.9974, 0.3316, 0.0627], ["S", 0.6634, 0.9986, 0.9976], ["S", 0.6632, 0.9984, 0.1284], ["Sc", 0.3601, 0.6775, 0.6315], ["O", 0.8786, 0.3317, 0.7249], ["O", 0.4843, 0.1388, 0.7275], ["O", 0.9492, 0.4881, 0.8383], ["O", 0.2692, 0.3118, 0.6649], ["Sc", 0.3736, 0.4078, 0.3524], ["O", 0.7548, 0.5394, 0.7845], ["O", 0.9219, 0.6853, 0.4403], ["O", 0.5884, 0.4596, 0.5827], ["O", 0.1407, 0.5722, 0.6348], ["Ti", 0.6063, 0.0861, 0.4887], ["Sc", 0.2966, 0.497, 0.5085], ["O", 0.0545, 0.6141, 0.7439], ["Sc", 0.6424, 0.6669, 0.5924], ["O", 0.0127, 0.7032, 0.6345], ["Sc", 0.6818, 0.181, 0.7015], ["O", 0.3037, 0.8346, 0.6215], ["O", 0.7572, 0.7119, 0.2915], ["Sc", 0.9451, 0.2561, 0.3732], ["Ti", 0.5947, 0.5784, 0.4576], ["Ti", 0.0568, 0.9476, 0.7728], ["O", 0.9041, 0.9747, 0.7853], ["Ti", 0.3204, 0.4249, 0.7434], ["O", 0.3809, 0.5376, 0.8046], ["O", 0.8257, 0.4958, 0.2352], ["Sc", 0.5844, 0.0025, 0.359], ["O", 0.1946, 0.8195, 0.4542], ["O", 0.6309, 0.4305, 0.4598], ["Ti", 0.3752, 0.7708, 0.4729], ["O", 0.7484, 0.0349, 0.5378], ["O", 0.4808, 0.175, 0.5281], ["Ti", 0.7568, 0.0035, 0.8062], ["O", 0.6625, 0.6216, 0.683], ["O", 0.6835, 0.2626, 0.8693], ["O", 0.0433, 0.4262, 0.3179], ["O", 0.1368, 0.7039, 0.2442], ["O", 0.5986, 0.1017, 0.6203], ["O", 0.5025, 0.5143, 0.2842], ["Sc", 0.0574, 0.1823, 0.6863], ["Ti", 0.9469, 0.6516, 0.7944], ["O", 0.4032, 0.4268, 0.4426], ["O", 0.457, 0.3631, 0.739], ["Ti", 0.6438, 0.475, 0.7225], ["O", 0.2378, 0.9523, 0.7579], ["O", 0.1231, 0.3539, 0.749], ["Ti", 0.1367, 0.7069, 0.5792], ["Sc", 0.1836, 0.802, 0.696], ["Ti", 0.4102, 0.1692, 0.3189], ["O", 0.5302, 0.3343, 0.3562], ["O", 0.5581, 0.1505, 0.4271], ["Sc", 0.6647, 0.4778, 0.2846], ["Ti", 0.2591, 0.889, 0.3737], ["Ti", 0.8153, 0.9689, 0.4693], ["O", 0.9032, 0.9085, 0.4172], ["O", 0.3704, 0.8091, 0.7242], ["O", 0.7088, 0.3866, 0.6754], ["O", 0.9327, 0.4208, 0.433], ["O", 0.689, 0.9418, 0.8753], ["Sc", 0.6451, 0.3114, 0.5852], ["O", 0.4698, 0.6781, 0.475], ["Sc", 0.3631, 0.025, 0.5877], ["Ti", 0.045, 0.6236, 0.4388], ["O", 0.2179, 0.0004, 0.6534], ["O", 0.0131, 0.5862, 0.521], ["Sc", 0.7954, 0.8291, 0.7059], ["O", 0.699, 0.7053, 0.5109], ["Sc", 0.049, 0.8869, 0.4769], ["Ti", 0.3914, 0.3613, 0.6015], ["O", 0.3162, 0.0798, 0.392], ["O", 0.6478, 0.6645, 0.3887], ["Ti", 0.6916, 0.9989, 0.6103], ["O", 0.9987, 0.9819, 0.6894], ["Ti", 0.592, 0.7001, 0.3166], ["O", 0.9637, 0.1029, 0.3305], ["O", 0.4522, 0.9328, 0.5201], ["O", 0.5767, 0.812, 0.6221], ["Sc", 0.9478, 0.5016, 0.6673], ["O", 0.1899, 0.1526, 0.7522], ["O", 0.867, 0.3832, 0.5956], ["Ti", 0.3309, 0.1511, 0.7049], ["Sc", 0.7231, 0.3545, 0.4042], ["O", 0.6595, 0.9773, 0.4381], ["O", 0.0646, 0.1248, 0.6031], ["O", 0.3997, 0.8484, 0.3988], ["O", 0.1258, 0.6696, 0.3628], ["O", 0.9397, 0.1491, 0.4515], ["Sc", 0.1134, 0.077, 0.3752], ["Sc", 0.4264, 0.966, 0.7805], ["O", 0.2679, 0.2071, 0.3137], ["O", 0.3816, 0.584, 0.7031], ["O", 0.1741, 0.354, 0.3831], ["O", 0.644, 0.0608, 0.7706], ["O", 0.2127, 0.5825, 0.4445], ["O", 0.4104, 0.543, 0.5872], ["O", 0.9455, 0.772, 0.7351], ["Ti", 0.0226, 0.9419, 0.6101], ["Sc", 0.9926, 0.5644, 0.2906], ["Ti", 0.4488, 0.7168, 0.7721], ["Ti", 0.2025, 0.5328, 0.3671], ["O", 0.7504, 0.2089, 0.3547], ["Sc", 0.419, 0.2392, 0.4604], ["Sc", 0.0839, 0.1738, 0.5187], ["O", 0.8317, 0.8293, 0.6184], ["O", 0.5332, 0.2621, 0.2552], ["O", 0.8099, 0.0781, 0.6702], ["O", 0.083, 0.8841, 0.3528], ["Ti", 0.9814, 0.3647, 0.7869], ["O", 0.7426, 0.2715, 0.5085], ["O", 0.6415, 0.8171, 0.7622], ["O", 0.2791, 0.6685, 0.543], ["O", 0.4347, 0.2221, 0.6296], ["O", 0.1714, 0.1023, 0.4602], ["O", 0.4337, 0.8196, 0.8285], ["O", 0.8911, 0.2026, 0.822], ["O", 0.3767, 0.5988, 0.3433], ["O", 0.3993, 0.9915, 0.3141], ["O", 0.1389, 0.8928, 0.5563], ["O", 0.0295, 0.8189, 0.832], ["O", 0.2997, 0.2994, 0.5359], ["Ti", 0.9341, 0.3899, 0.5238], ["O", 0.6098, 0.8691, 0.3109], ["O", 0.082, 0.3594, 0.5283], ["Sc", 0.8673, 0.7411, 0.3648], ["O", 0.9459, 0.9584, 0.5248], ["O", 0.818, 0.5276, 0.3449], ["H", 0.2302, 0.7825, 0.246], ["H", 0.9745, 0.1154, 0.2903], ["H", 0.5366, 0.2215, 0.2195], ["H", 0.8438, 0.5198, 0.1959], ["H", 0.5857, 0.8844, 0.8728], ["H", 0.8618, 0.4287, 0.8591], ["H", 0.728, 0.2058, 0.8666], ["H", 0.6462, 0.2476, 0.9071]]}, "structure_after_r2scan": {"lattice_angstrom": [[11.0, 0.0, 0.0], [-5.5, 9.526, 0.0], [0.0, 0.0, 23.724]], "sites_fractional": [["Mo", 0.1139, 0.6538, 0.0495], ["S", 0.7805, 0.3206, 0.9835], ["S", 0.7808, 0.3205, 0.1152], ["Mo", 0.2794, 0.9864, 0.0498], ["S", 0.9468, 0.6542, 0.9837], ["S", 0.9476, 0.6545, 0.1149], ["Mo", 0.1137, 0.1541, 0.0498], ["S", 0.7803, 0.8206, 0.9842], ["S", 0.7805, 0.821, 0.116], ["Mo", 0.2805, 0.4875, 0.0499], ["S", 0.9466, 0.1531, 0.9837], ["S", 0.9471, 0.1542, 0.1155], ["Mo", 0.4466, 0.8208, 0.05], ["S", 0.1145, 0.4873, 0.9838], ["S", 0.1134, 0.4872, 0.1156], ["Mo", 0.4468, 0.3214, 0.0501], ["S", 0.1132, 0.9872, 0.9838], ["S", 0.1133, 0.9872, 0.1157], ["Mo", 0.614, 0.6544, 0.0501], ["S", 0.2804, 0.321, 0.984], ["S", 0.2799, 0.3208, 0.1159], ["Mo", 0.78, 0.9871, 0.0499], ["S", 0.4475, 0.6546, 0.984], ["S", 0.447, 0.6542, 0.1159], ["Mo", 0.6136, 0.154, 0.0499], ["S", 0.2803, 0.8206, 0.9837], ["S", 0.2797, 0.8202, 0.1156], ["Mo", 0.7801, 0.4873, 0.0495], ["S", 0.4464, 0.1545, 0.9845], ["S", 0.4463, 0.1535, 0.1155], ["Mo", 0.9466, 0.8209, 0.0497], ["S", 0.6132, 0.4876, 0.9841], ["S", 0.6142, 0.4876, 0.1159], ["Mo", 0.9475, 0.3206, 0.0494], ["S", 0.6128, 0.9876, 0.9847], ["S", 0.6134, 0.9875, 0.116], ["Sc", 0.3786, 0.6809, 0.6346], ["O", 0.896, 0.3381, 0.7306], ["O", 0.5051, 0.1436, 0.7322], ["O", 0.9839, 0.5044, 0.8446], ["O", 0.2799, 0.324, 0.6679], ["Sc", 0.3876, 0.413, 0.3559], ["O", 0.7711, 0.5352, 0.7888], ["O", 0.9346, 0.6874, 0.4427], ["O", 0.601, 0.4613, 0.5881], ["O", 0.1569, 0.5746, 0.6388], ["Ti", 0.6205, 0.0916, 0.4925], ["Sc", 0.3107, 0.5001, 0.5109], ["O", 0.0705, 0.6235, 0.7482], ["Sc", 0.6583, 0.6683, 0.5958], ["O", 0.0321, 0.7092, 0.6405], ["Sc", 0.7009, 0.1849, 0.705], ["O", 0.3217, 0.8371, 0.6256], ["O", 0.7713, 0.7164, 0.2942], ["Sc", 0.9618, 0.2642, 0.376], ["Ti", 0.609, 0.5797, 0.4608], ["Ti", 0.0742, 0.9535, 0.7767], ["O", 0.9282, 0.9934, 0.7883], ["Ti", 0.3338, 0.429, 0.7477], ["O", 0.3996, 0.5432, 0.8083], ["O", 0.8355, 0.4984, 0.235], ["Sc", 0.5979, 0.0077, 0.3627], ["O", 0.2065, 0.8261, 0.4561], ["O", 0.644, 0.4314, 0.463], ["Ti", 0.3928, 0.7763, 0.4764], ["O", 0.7635, 0.0409, 0.5411], ["O", 0.4955, 0.1792, 0.5325], ["Ti", 0.7735, 0.0047, 0.8103], ["O", 0.678, 0.6235, 0.6883], ["O", 0.5815, 0.161, 0.8555], ["O", 0.0577, 0.4327, 0.3205], ["O", 0.1375, 0.7041, 0.2416], ["O", 0.6145, 0.106, 0.6241], ["O", 0.5161, 0.5179, 0.2881], ["Sc", 0.0721, 0.1834, 0.6906], ["Ti", 0.962, 0.6575, 0.7989], ["O", 0.4171, 0.4288, 0.4458], ["O", 0.4693, 0.3651, 0.7414], ["Ti", 0.6584, 0.4756, 0.7266], ["O", 0.2574, 0.9606, 0.7645], ["O", 0.1352, 0.352, 0.7563], ["Ti", 0.1534, 0.7078, 0.5844], ["Sc", 0.2085, 0.8105, 0.7019], ["Ti", 0.4224, 0.1737, 0.3218], ["O", 0.5454, 0.3378, 0.3585], ["O", 0.5707, 0.1551, 0.4308], ["Sc", 0.6767, 0.481, 0.2859], ["Ti", 0.2713, 0.8934, 0.3773], ["Ti", 0.8314, 0.9757, 0.4719], ["O", 0.9171, 0.9108, 0.4208], ["O", 0.3898, 0.8181, 0.7307], ["O", 0.7246, 0.389, 0.6791], ["O", 0.9476, 0.4267, 0.4358], ["O", 0.7101, 0.9317, 0.8788], ["Sc", 0.6597, 0.3164, 0.5896], ["O", 0.4854, 0.6817, 0.4784], ["Sc", 0.3777, 0.027, 0.5914], ["Ti", 0.0601, 0.6282, 0.4417], ["O", 0.237, 0.001, 0.6593], ["O", 0.0309, 0.5932, 0.5242], ["Sc", 0.81, 0.8315, 0.7088], ["O", 0.713, 0.7027, 0.5149], ["Sc", 0.0585, 0.8869, 0.4816], ["Ti", 0.4022, 0.3649, 0.6063], ["O", 0.3289, 0.0855, 0.395], ["O", 0.6618, 0.6658, 0.3914], ["Ti", 0.708, 0.0039, 0.6135], ["O", 0.0157, 0.9821, 0.6936], ["Ti", 0.607, 0.7047, 0.3198], ["O", 0.9784, 0.1083, 0.335], ["O", 0.4656, 0.9372, 0.5239], ["O", 0.5966, 0.8166, 0.6272], ["Sc", 0.965, 0.5082, 0.6724], ["O", 0.207, 0.1571, 0.7543], ["O", 0.8833, 0.3923, 0.5993], ["Ti", 0.3512, 0.1537, 0.7101], ["Sc", 0.7372, 0.3596, 0.4061], ["O", 0.6722, 0.982, 0.4421], ["O", 0.0845, 0.1244, 0.6076], ["O", 0.4127, 0.8536, 0.4025], ["O", 0.1385, 0.6746, 0.3647], ["O", 0.9564, 0.1539, 0.4538], ["Sc", 0.1263, 0.0806, 0.38], ["Sc", 0.4504, 0.9799, 0.7904], ["O", 0.2807, 0.2133, 0.3183], ["O", 0.3948, 0.5895, 0.7076], ["O", 0.1888, 0.3629, 0.3874], ["O", 0.663, 0.0587, 0.7712], ["O", 0.2286, 0.5905, 0.4476], ["O", 0.4277, 0.5492, 0.5899], ["O", 0.9562, 0.7758, 0.7412], ["Ti", 0.0402, 0.9412, 0.6155], ["Sc", 0.0032, 0.5664, 0.2922], ["Ti", 0.4669, 0.7234, 0.7762], ["Ti", 0.2182, 0.5406, 0.3699], ["O", 0.765, 0.2139, 0.3584], ["Sc", 0.4327, 0.2399, 0.4636], ["Sc", 0.0978, 0.1765, 0.5233], ["O", 0.8489, 0.8281, 0.6225], ["O", 0.5414, 0.2679, 0.256], ["O", 0.832, 0.0868, 0.6718], ["O", 0.0964, 0.8898, 0.3551], ["Ti", 0.9949, 0.3662, 0.7936], ["O", 0.7574, 0.2765, 0.512], ["O", 0.661, 0.8203, 0.7657], ["O", 0.2955, 0.6722, 0.5465], ["O", 0.4461, 0.2248, 0.6344], ["O", 0.1846, 0.1035, 0.4654], ["O", 0.4545, 0.8245, 0.834], ["O", 0.8928, 0.2089, 0.83], ["O", 0.3921, 0.6052, 0.3462], ["O", 0.4145, 0.9978, 0.3182], ["O", 0.1548, 0.8951, 0.5607], ["O", 0.0427, 0.8258, 0.8367], ["O", 0.3127, 0.3057, 0.5399], ["Ti", 0.9483, 0.3959, 0.5272], ["O", 0.6246, 0.8743, 0.3155], ["O", 0.0955, 0.3637, 0.5306], ["Sc", 0.8813, 0.7449, 0.3674], ["O", 0.9565, 0.9621, 0.528], ["O", 0.8311, 0.5307, 0.3464], ["H", 0.2329, 0.7795, 0.2402], ["H", 0.9761, 0.1055, 0.2945], ["H", 0.5553, 0.2258, 0.2229], ["H", 0.8655, 0.544, 0.1989], ["H", 0.6064, 0.8812, 0.8767], ["H", 0.9246, 0.463, 0.8772], ["H", 0.6797, 0.1849, 0.8562], ["H", 0.5643, 0.1875, 0.8923]]}, "definitions": "The barrier for holes is the channel's valence edge less the insulator's, and that for electrons is the insulator's conduction edge less the channel's. By our own rule, the glass's valence edge passes over one filled level for every 20 anions, which in oxides usually puts it 0.2 to 0.7 eV under the highest, and with nitrogen can put it further. Its conduction edge passes over up to as many empty levels that are spread over fewer than ten atoms.", "run_times": ["r²SCAN and HSE06 on the channel in our DFT code, 2 runs (3 to 12 atoms): 8 to 30 s each on 16 vCPUs (AMD EPYC, Intel Xeon).", "melt, quench and vibrations of the glass with PET-MAD, 6 runs (110 atoms): 2,311 to 3,301 s each on 4 vCPUs (AMD EPYC).", "r²SCAN relaxation of the glass in our DFT code, 6 runs (110 atoms): 186 to 826 s each on 16 vCPUs (AMD EPYC, Intel Xeon).", "levels of the glass in our DFT code, once with HSE06 and twice with dielectric-dependent PBE0, 6 runs (110 atoms): 238 to 871 s each on 16 vCPUs (AMD EPYC, Intel Xeon).", "melt and quench of the film with PET-MAD, 16 runs (133 atoms): 945 to 2,440 s each on 4 vCPUs (AMD EPYC, Intel Xeon).", "relaxation of the sheet on the film with PET-MAD and D3, 16 runs (169 atoms): 344 to 1,598 s each on 4 vCPUs (AMD EPYC, Intel Xeon).", "r²SCAN+rVV10 relaxation of the stack in our DFT code, 16 runs (169 atoms): 71 to 302 s each on 16 vCPUs (AMD EPYC, Intel Xeon)."]}